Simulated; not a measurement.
{"formula": "C12H11ClN4O4", "space_group": "P-1", "property": "electric field gradients and quadrupole couplings", "method": {"name": "r²SCAN+rVV10", "program": "dft", "known_error": "In our tests on 74 crystals, 83 quadrupole couplings of various elements lay typically 10% from the measured ones, and within 25% four times in five, though small ones can be far off."}, "notes": ["The gradients are for atoms at rest. Vzz is the tensor's principal value of largest size. A coupling is the size of eQVzz/h, for the isotope's tabulated quadrupole moment Q (Stone, IAEA, INDC(NDS)-0833, 2021). A site's number counts its element's sites in the structure's order.", "Our tests had no ²H, and no ¹⁴N in a molecule. Where water or a CH₃, NH₃ or NH₄ group turns, a measured coupling is an average, and can be far smaller."], "caution": "The crystal's structure or ground state is in some doubt; see the notes after the results.", "values": {"sites": {"C1": {"Vzz_1e21_V_per_m2": 3.62, "asymmetry": 0.71}, "C2": {"Vzz_1e21_V_per_m2": 3.3, "asymmetry": 0.11}, "C3": {"Vzz_1e21_V_per_m2": 1.25, "asymmetry": 0.61}, "C4": {"Vzz_1e21_V_per_m2": 3.99, "asymmetry": 0.54}, "C5": {"Vzz_1e21_V_per_m2": 3.27, "asymmetry": 0.27}, "C6": {"Vzz_1e21_V_per_m2": 2.76, "asymmetry": 0.46}, "C7": {"Vzz_1e21_V_per_m2": -3.34, "asymmetry": 0.14}, "C8": {"Vzz_1e21_V_per_m2": 2.39, "asymmetry": 0.22}, "C9": {"Vzz_1e21_V_per_m2": -3.22, "asymmetry": 0.57}, "C10": {"Vzz_1e21_V_per_m2": 1.0, "asymmetry": 0.28}, "C11": {"Vzz_1e21_V_per_m2": 3.36, "asymmetry": 0.11}, "C12": {"Vzz_1e21_V_per_m2": 3.37, "asymmetry": 0.26}, "H1": {"Vzz_1e21_V_per_m2": 2.84, "asymmetry": 0.04, "isotope": "2H", "quadrupole_coupling_size_MHz": 0.196, "highest_NQR_line_MHz": 0.149}, "H2": {"Vzz_1e21_V_per_m2": 1.49, "asymmetry": 0.23, "isotope": "2H", "quadrupole_coupling_size_MHz": 0.103, "highest_NQR_line_MHz": 0.083}, "H3": {"Vzz_1e21_V_per_m2": 2.91, "asymmetry": 0.09, "isotope": "2H", "quadrupole_coupling_size_MHz": 0.201, "highest_NQR_line_MHz": 0.155}, "H4": {"Vzz_1e21_V_per_m2": 2.89, "asymmetry": 0.04, "isotope": "2H", "quadrupole_coupling_size_MHz": 0.2, "highest_NQR_line_MHz": 0.152}, "H5": {"Vzz_1e21_V_per_m2": 2.78, "asymmetry": 0.03, "isotope": "2H", "quadrupole_coupling_size_MHz": 0.192, "highest_NQR_line_MHz": 0.146}, "H6": {"Vzz_1e21_V_per_m2": 3.27, "asymmetry": 0.18, "isotope": "2H", "quadrupole_coupling_size_MHz": 0.226, "highest_NQR_line_MHz": 0.18}, "H7": {"Vzz_1e21_V_per_m2": 2.78, "asymmetry": 0.04, "isotope": "2H", "quadrupole_coupling_size_MHz": 0.192, "highest_NQR_line_MHz": 0.146}, "H8": {"Vzz_1e21_V_per_m2": 2.88, "asymmetry": 0.04, "isotope": "2H", "quadrupole_coupling_size_MHz": 0.199, "highest_NQR_line_MHz": 0.151}, "H9": {"Vzz_1e21_V_per_m2": 2.81, "asymmetry": 0.05, "isotope": "2H", "quadrupole_coupling_size_MHz": 0.194, "highest_NQR_line_MHz": 0.148}, "H10": {"Vzz_1e21_V_per_m2": 3.17, "asymmetry": 0.18, "isotope": "2H", "quadrupole_coupling_size_MHz": 0.219, "highest_NQR_line_MHz": 0.174}, "H11": {"Vzz_1e21_V_per_m2": 2.9, "asymmetry": 0.03, "isotope": "2H", "quadrupole_coupling_size_MHz": 0.2, "highest_NQR_line_MHz": 0.152}, "O1": {"Vzz_1e21_V_per_m2": 12.0, "asymmetry": 0.0, "isotope": "17O", "quadrupole_coupling_size_MHz": 7.44, "highest_NQR_line_MHz": 2.23}, "O2": {"Vzz_1e21_V_per_m2": -14.1, "asymmetry": 0.18, "isotope": "17O", "quadrupole_coupling_size_MHz": 8.76, "highest_NQR_line_MHz": 2.61}, "O3": {"Vzz_1e21_V_per_m2": -22.3, "asymmetry": 0.65, "isotope": "17O", "quadrupole_coupling_size_MHz": 13.8, "highest_NQR_line_MHz": 3.86}, "O4": {"Vzz_1e21_V_per_m2": -22.1, "asymmetry": 0.68, "isotope": "17O", "quadrupole_coupling_size_MHz": 13.7, "highest_NQR_line_MHz": 3.82}, "N1": {"Vzz_1e21_V_per_m2": -5.83, "asymmetry": 0.62, "isotope": "14N", "quadrupole_coupling_size_MHz": 2.88, "highest_NQR_line_MHz": 2.61}, "N2": {"Vzz_1e21_V_per_m2": -7.22, "asymmetry": 0.4, "isotope": "14N", "quadrupole_coupling_size_MHz": 3.57, "highest_NQR_line_MHz": 3.04}, "N3": {"Vzz_1e21_V_per_m2": -7.19, "asymmetry": 0.37, "isotope": "14N", "quadrupole_coupling_size_MHz": 3.55, "highest_NQR_line_MHz": 2.99}, "N4": {"Vzz_1e21_V_per_m2": -2.51, "asymmetry": 0.05, "isotope": "14N", "quadrupole_coupling_size_MHz": 1.24, "highest_NQR_line_MHz": 0.947}, "Cl": {"Vzz_1e21_V_per_m2": 34.1, "asymmetry": 0.18, "Vzz_axis": "towards a neighbouring C", "isotope": "35Cl", "quadrupole_coupling_size_MHz": 67.3, "highest_NQR_line_MHz": 33.8}}}, "structure": {"cell": {"a": 6.897, "b": 6.996, "c": 13.331, "alpha": 83.27, "beta": 79.15, "gamma": 86.91}, "sites": [["C", "2i", 0.0022, 0.0463, 0.2431], ["C", "2i", -0.0001, 0.1606, 0.5911], ["C", "2i", 0.0366, 0.3661, 0.8241], ["C", "2i", 0.0935, 0.2772, 0.9133], ["C", "2i", 0.0948, 0.7466, 0.4846], ["C", "2i", 0.1073, 0.9464, 0.3235], ["C", "2i", 0.1571, 0.5639, 0.1651], ["C", "2i", 0.2177, 0.6606, 0.9946], ["C", "2i", 0.2971, 0.7669, 0.4741], ["C", "2i", 0.2971, 0.1942, 0.9127], ["C", "2i", 0.3112, 0.9612, 0.3139], ["C", "2i", 0.4073, 0.8731, 0.3901], ["H", "2i", 0.0146, 0.6621, 0.5511], ["H", "2i", 0.0453, 0.1628, 0.0995], ["H", "2i", 0.1373, 0.3803, 0.7515], ["H", "2i", 0.1577, 0.1721, 0.5838], ["H", "2i", 0.2952, 0.0371, 0.9195], ["H", "2i", 0.2988, 0.7343, 0.8404], ["H", "2i", 0.3554, 0.2335, 0.9778], ["H", "2i", 0.3938, 0.0437, 0.2474], ["H", "2i", 0.3954, 0.2436, 0.8415], ["H", "2i", 0.4758, 0.5983, 0.9028], ["H", "2i", 0.4356, 0.1127, 0.6162], ["O", "2i", 0.1208, 0.095, 0.1556], ["O", "2i", 0.1771, 0.9218, 0.741], ["O", "2i", 0.3042, 0.5645, 0.6233], ["O", "2i", 0.4259, 0.2968, 0.4521], ["N", "2i", 0.0335, 0.7379, 0.9968], ["N", "2i", 0.2839, 0.5718, 0.0778], ["N", "2i", 0.3445, 0.6731, 0.9053], ["N", "2i", 0.3983, 0.6718, 0.5542], ["Cl", "2i", 0.2483, 0.46, 0.2719]], "relaxed_in": "r²SCAN+rVV10", "starting_structure": "a measured one from the Crystallography Open Database"}, "ground_state": {"method": "r²SCAN+rVV10", "program": "dft", "energy_above_hull_meV_per_atom": 309, "magnetic_order": "none"}, "notes_on_the_results": {"notes": ["By Löwdin's projections, Cl's p orbital along the axis of Vzz holds 1.26 electrons, and the two across it 1.92 each on average. These counts move charge from anions to cations, so they compare only between sites with like neighbours, and to about 0.03 electron. In our tests such counts followed large changes of a gradient, but not always those of about 10%.", "The remaining notes are on the crystal's structure and ground state.", "Its volume ends 8% smaller than in the measured structure from which it began. The calculation leaves out thermal and zero-point expansion.", "In our tests on crystals of molecules, so narrow a gap in r²SCAN+rVV10 was typically 25 to 40% narrower than HSE06's, which may itself be too narrow."]}, "run_times": {"this_property": ["r²SCAN+rVV10 single point with electric field gradients (64 atoms, 72 k-points): 23 s on 16 vCPUs (AMD EPYC).", "r²SCAN+rVV10 single point (64 atoms, 72 k-points): 41 s on 16 vCPUs (AMD EPYC).", "Together these used 17 vCPU-minutes."]}}